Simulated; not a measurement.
{"formula": "Cs3CrSe2S2", "space_group": "Fmm2", "property": "magnetic ground state among collinear orders", "method": {"name": "r²SCAN+rVV10", "program": "dft", "known_error": "On metals of V to Ni other than oxides and halides in our tests, it told rightly whether a magnet has a net moment or is an antiferromagnet in 82 of 96, made strong magnets' net moments 14% too large on average, and gave moments to 13 of 22 that have no magnetic order. Its competing phases and elements may have used any of our builds. Put on one zero, their energies agreed within 0.13 meV per atom in nine of ten, but about one magnetic run in fifty ended in another state."}, "notes": ["The moments are spins alone, and a site's is that within a sphere whose radius is about 0.4 of its atom's shortest bond.", "The polarisation is averaged over about 0.1 eV.", "Without a U, r²SCAN+rVV10 can turn an insulating sulfide or selenide with moments into a metal, as r²SCAN did GaV₄S₈ in our tests, though most such metals had no gap in HSE06 either.", "r²SCAN+rVV10 can give a metal moments that are too large, or that the real one lacks, and can choose the wrong order."], "caution": "Some of these results are doubtful; see the notes after them.", "structure": {"cell": {"a": 10.346, "b": 12.958, "c": 8.608}, "sites": [["Cs", "4a", 0, 0, 0], ["Cs", "8b", 0.25, 0.25, 0.1064], ["Cr", "4a", 0, 0, 0.5094], ["Se", "8c", 0, 0.1465, 0.3611], ["S", "8d", 0.166, 0, 0.6499]], "relaxed_in": "r²SCAN+rVV10", "starting_structure": "a calculated one, made by putting other elements into a structure from the Materials Project or the Crystallography Open Database and relaxing it with the learned potential PET-OMat"}, "values": {"magnetic_order": "ferromagnetic", "kind_of_order_is_decided_in_this_method": false, "net_moment_μB_per_formula_unit": 1.0, "magnetisation_T": 0.04, "site_moments_μB": {"Cr": 1.11, "Se": -0.04, "S": -0.05}, "spin_polarisation_at_fermi_level_percent": 100, "whole_band_gap_of_the_insulating_spin_eV": 1.92, "list_of_orders": [{"order": "parallel spins", "energy_meV_per_magnetic_atom": 0}, {"order": "spins opposed in all of the Cr–Cr pairs at 6.73 Å and all at 7.78 Å", "energy_meV_per_magnetic_atom": 1.0}, {"order": "spins opposed in all of the Cr–Cr pairs at 6.73 Å and none at 7.78 Å", "energy_meV_per_magnetic_atom": 1.8}, {"order": "spins opposed in half of the Cr–Cr pairs at 6.73 Å and half at 7.78 Å", "energy_meV_per_magnetic_atom": 2.2}]}, "ground_state": {"method": "r²SCAN+rVV10", "program": "dft", "energy_above_hull_meV_per_atom": 105}, "notes_on_the_results": {"notes": ["By their coarse meshes of k-points, the list's energies can be several meV off.", "The magnetic order is undecided, since the lowest states are too close to rank with confidence. One of them has opposed spins and no net moment, and the values are for another.", "This is the lowest state found from ten collinear starts. The list's distances and energies, per Cr, are from rougher runs with fewer k-points, on the structure relaxed from parallel spins. With the two compared states relaxed and with the full k-points, the best other state lies 0.7 meV per Cr higher. The list leaves out further states, from +2.7 up.", "It is a half-metal, with its gap in the minority spin."]}}